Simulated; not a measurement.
{"formula": "Ba2PuO2(PO4)2", "space_group": "C2/m", "property": "Bader charges", "method": {"name": "r²SCAN+U (U = 1 eV on Pu), with Bader's analysis of the density", "program": "our DFT code", "known_error": "In our tests on over 100 crystals, our DFT code's and VASP's mean charges of an element differed by 0.01 e in the median, and by about 0.3 e at most, in perchlorates, where our DFT code's match a calculation with all the electrons."}, "notes": ["Sites are numbered by element in the order of the structure's list, and are given only where an element's atoms differ by 0.05 e or more.", "A Bader charge is not an oxidation state: in a salt it's usually smaller, and in an alloy it also counts how the atoms share the space.", "Our own script averages the atoms' charges, and gives any maximum of the density on a bond between two like atoms of a non-metal or metalloid to those atoms.", "The values leave out spin–orbit coupling.", "The remaining notes are on the crystal's structure and ground state.", "With spin–orbit coupling a gap in r²SCAN+U is usually too narrow, so it needn't be nearer the real one than the gap without.", "r²SCAN+U can choose the wrong magnetic order, or give one to a crystal that really has none."], "caution": "The crystal's structure or ground state is in some doubt; see the notes after the results.", "values": {"mean_charges_e": {"Ba": 1.71, "Pu": 2.78, "P": 3.86, "O": -1.39}, "charges_of_unlike_sites_e": {"O1": -0.79, "O2": -1.57, "O3": -1.57, "O4": -1.51}, "mean_basin_volumes_Å3": {"Ba": 24.9, "Pu": 14.4, "P": 2.9, "O": 16.3}}, "structure": {"cell": {"a": 12.492, "b": 5.514, "c": 6.96, "beta": 102.9}, "sites": [["Ba", "4i", 0.3354, 0, 0.2928], ["Pu", "2a", 0, 0, 0], ["P", "4i", 0.3518, 0, 0.7788], ["O", "4i", 0.0193, 0, 0.7591], ["O", "4i", 0.2415, 0, 0.6314], ["O", "4i", 0.4478, 0, 0.6781], ["O", "8j", 0.1415, 0.2755, 0.0811]], "relaxed_in": "r²SCAN+U (U = 1 eV on Pu)", "starting_structure": "a guess, made by putting other elements into another crystal's structure, and relaxing or resizing it with learned potentials"}, "ground_state": {"method": "r²SCAN+U", "program": "our DFT code", "energy_above_hull_meV_per_atom": 0, "magnetic_order": "ferromagnetic", "kind_of_order_is_decided_in_this_method": false}, "notes_on_the_results": {"notes": ["The remaining notes are on the crystal's structure and ground state.", "The ground state's moments on plutonium are the spins alone, without the orbital moments that spin–orbit coupling brings. The real moments on plutonium, and their order, may be quite different, or they may vanish.", "The magnetic order is undecided, since the lowest states are too close to rank with confidence."]}, "run_times": {"this_property": ["Our DFT code, r²SCAN+U single point with Bader charges (15 atoms, 240 k-points, spin-polarised): 24 s on 16 vCPUs (AMD EPYC)."]}}